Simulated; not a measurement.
{"formula": "PrBO3", "space_group": "Pnma", "property": "band gap", "method": {"name": "HSE06, without phonons or spin–orbit coupling", "program": "our DFT code"}, "notes": ["HSE06's band edges were sought on its k-mesh, at points where the ground state's bands lie at or near their edges, and where its own levels pointed to a narrower gap. So a place that symmetry doesn't fix is usually taken from those bands, and is only rough.", "Real 4f levels can lie within the gap, and absorb light below it.", "Coordinates of k are in the reciprocal axes of the conventional cell.", "The remaining notes are on the crystal's structure and ground state.", "Pr is calculated as trivalent, with its 4f electrons held in the core, so their moment and levels are left out. Its PAW file is pslibrary's, regenerated with an added f projector that was set by agreement with VASP."], "caution": "The crystal's structure or ground state is in some doubt; see the notes after the results.", "structure": {"cell": {"a": 5.799, "b": 5.074, "c": 8.178}, "sites": [["Pr", "4c", 0.2428, 0.25, 0.0846], ["B", "4c", 0.0837, 0.25, 0.7384], ["O", "4c", 0.0992, 0.25, 0.5717], ["O", "8d", 0.0878, 0.0167, 0.8234]], "relaxed_in": "r²SCAN", "starting_structure": "a calculated one from the Materials Project"}, "values": {"band_gap_eV": 6.34, "gap_type": "direct", "valence_top_at": "near k = (0.31, 0, 0)", "conduction_bottom_at": "near k = (0.31, 0, 0)", "least_direct_gap_eV": 6.34}, "ground_state": {"method": "r²SCAN", "program": "our DFT code", "energy_above_hull_meV_per_atom": 0, "band_gap_eV": 5.2, "magnetic_order_without_4f_moments": "none"}, "notes_on_the_results": {"notes": ["The remaining notes are on the crystal's structure and ground state.", "Only estimates put some other structures of this formula higher, so one may still be lower. They rest on stored DFT results in VASP's r²SCAN, shifted by a fit to the scale of our DFT code's r²SCAN. Only the shift depends on structures that a learned potential relaxed."], "on_the_method": {"known_error": "In our tests on 19 crystals other than halides to which it gave over 6 eV, HSE06 missed the measured gap, mostly an edge of absorption, by 0.65 eV on average, and was usually too narrow."}}, "run_times": {"this_property": ["Our DFT code, HSE06 single point with band energies (20 atoms, 24 k-points, bands at 3 k-points): 49 s on 16 vCPUs (Intel Xeon)."]}}